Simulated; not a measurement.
{"film": "amorphous In–Ga oxide (In:Ga = 1:1)", "defect": "an oxygen vacancy", "method": "Plane-wave PAW DFT in VASP 6.6.1, with the potentials In_d, Ga_d_GW, Zn, O and H, at 450 eV, in a periodic amorphous cell of about 72 metal atoms, made self-consistent at the one k-point (¼, ¼, ¼). Each run begins with a rough one in PBEsol, which in a charged cell gives a BRMIX warning, as it starts from neutral atoms. Every run is a single point at a structure that r²SCAN relaxed in our DFT code, in a cell that a learned potential had quenched. A defect's structure is a minimum from a search about one site. It needn't be the lowest there, nor its charge the stable one. The cell has one defect for about 100 O, and a uniform background cancels any charge. Its O are matched to the perfect film's by the least movement, which also names any vacant site, and a distance from the defect is from the nearest of that site and its H. The O K edge is the absorption of X-rays by one O's 1s electron, in the dipole approximation, as the mean of three polarisations. The cell is made self-consistent, without spin, with a whole 1s electron or half of one taken from that O and from the cell, in the meta-GGA r²SCAN or LAK. With that density held, the empty levels are found at four special k-points. A line's energy is its level, plus the cost in total energy of the whole hole in the same functional, plus one constant for each method, which puts crystalline ZnO's highest peak at 537.6 eV, the median of seven published spectra, which span 1.1 eV. Lines are Gaussians, 1 eV wide at half height, and there are no vibrations or excitations of a second electron. Everything is for 528 to 548 eV. The edge is where the cross-section first reaches 0.25 Mb, the mean energy is weighted by it, and a peak is a maximum that stands out by 3% of the highest. An initial-state shift is the depth of r²SCAN's 1s level with no hole, less the mean in the perfect cell. For that, the levels of the half of the atoms that lie furthest from the defect are aligned with the perfect cell's. The O is the hydroxyl's, or at a vacancy the one within 4 Å whose level the vacancy changes most, up or down. It's compared with the O at the same site of the perfect film. A film's spectrum would be the mean over all its O. In, Ga and Zn count as bonded to O within 2.65, 2.35 and 2.5 Å, and to H within 2.45, 2.2 and 2.25, and H to O within 1.3.", "film's_making": "The film is modelled by 8 cubic, periodic and stoichiometric cells of 180 atoms, with no surface and no hydrogen of their own. A learned potential cooled each from a melt, at 10 K/ps from 1,900 to 700 K, at no pressure. r²SCAN relaxed the cells to zero pressure, though a cube keeps a shear stress of about 1 GPa, and aged them: it put a vacancy (neutral, and +2) or a proton at each O, or a hydride beside each metal atom, relaxed, undid that and relaxed again, and kept any form that was over 0.04 eV lower with no O–O or metal–metal bond. A wider search can still find lower ones. A sputtered or ALD film isn't made so, and its structure may differ.", "known_errors": "At three sites in r²SCAN with a whole hole, a 3×3×3 mesh in place of the four k-points changed the cross-section by 1% on average, and moved the edge and peaks by at most 0.1 eV, though a faint peak can come or go. No larger cell was tried, and no second code has repeated a spectrum.", "lab_check": "Six measured peaks of crystalline β-Ga₂O₃, In₂O₃ and Mg(OH)₂ were compared with our nearest ones. On the scale that we had fixed beforehand, from the highest peaks of ZnO and MgO, r²SCAN's with a whole hole were 1.0 eV off on average, or 30% of the peaks' spacing, which misses our bar of 15%. That matched different peaks of MgO, so after seeing the spectra we set the scale here on ZnO alone. On it the miss is 0.5 eV (15%) with a whole hole in either functional, which is no fresh test. Half a hole does as well on the oxides, but gives no separate first peak in the hydroxide. The heights weren't checked, and we found no measured spectrum of a film like these or of a defect.", "series": "O K edges: oxygen vacancies in amorphous In–Ga oxide (In:Ga = 1:1)", "cell": {"name": "cell 4, site 131", "atoms_with_no_defect": "In36 Ga36 O108", "side_Å": 13.31, "film's_density_g/cm³": 6.02}, "charge": "0", "metals_about_the_vacant_site_in_the_perfect_film": "In2Ga", "atoms_within_4_Å_of_the_defect_or_described_below,_by_their_numbers_in_this_cell,_xyz_in_Å": "the vacant site: 0.00 0.00 0.00; Ga 51: 0.03 1.05 -1.29; In 29: 0.76 0.76 1.57; In 7: -1.55 -1.14 0.66; O 100: -0.91 -0.22 2.60; O 109: 1.55 0.63 -2.31; O 103: 2.63 1.05 0.66; O 150: -2.90 0.02 -0.50; O 148: -1.14 0.68 -2.71; O 127: -0.26 2.89 -1.04; O 121: -0.25 2.49 2.14; O 140: -1.50 -2.88 -0.57; O 131: 2.78 -1.70 -0.69; O 114: 0.06 -1.89 -2.96; O 115: -0.76 -2.97 1.90; Ga 48: 3.66 -0.17 -0.23; In 14: 2.09 -1.43 -2.67; Ga 46: -1.91 3.47 -0.52", "about_this_form": ["This form is a minimum in r²SCAN, but not in HSE06. Relaxing it in HSE06 in our DFT code led to another structure, with a move of 0.6 Å. All values here, HSE06's included, are at r²SCAN's structure."], "O": "atom 100", "is": "the most changed O within 4 Å", "neighbours_(and_how_many_O_each_metal_has)": "In at 2.19 Å (4 O), In at 2.20 Å (5 O), In at 2.21 Å (6 O), In at 2.24 Å (5 O)", "from_the_defect_Å": 2.76, "in_the_perfect_film": "In at 2.17 Å (5 O), In at 2.17 Å (5 O), In at 2.19 Å (6 O), In at 2.31 Å (6 O)", "moved_from_there_Å": 0.03, "initial-state_shift_in_r²SCAN_eV": 0.38, "of_which_the_change_from_the_perfect_film_eV": 0.24, "absorption_in_the_perfect_film": {"cross-section_in_Mb_at_every_0.5_eV_from_528_eV": {"r²SCAN, whole hole": "0.00 0.00 0.00 0.00 0.00 0.01 0.06 0.23 0.59 1.01 1.16 0.97 0.75 0.55 0.44 0.50 0.57 0.57 0.59 0.63 0.64 0.68 0.80 0.92 0.89 0.73 0.59 0.50 0.44 0.40 0.35 0.33 0.31 0.29 0.29 0.28 0.27 0.27 0.28 0.28 0.30", "r²SCAN, half a hole": "0.00 0.00 0.00 0.00 0.01 0.05 0.13 0.30 0.59 1.02 1.20 1.03 0.84 0.67 0.61 0.64 0.62 0.62 0.64 0.62 0.67 0.81 0.96 1.07 1.09 0.98 0.83 0.69 0.60 0.52 0.46 0.41 0.37 0.36 0.35 0.33 0.32 0.32 0.32 0.33 0.34", "LAK, whole hole": "0.00 0.00 0.00 0.00 0.00 0.02 0.08 0.27 0.64 1.03 1.09 0.88 0.70 0.53 0.44 0.51 0.56 0.54 0.55 0.59 0.60 0.65 0.77 0.88 0.86 0.72 0.59 0.50 0.44 0.40 0.35 0.32 0.31 0.30 0.29 0.27 0.27 0.27 0.28 0.28 0.29"}, "peaks_in_eV_(and_Mb)": {"r²SCAN, whole hole": "532.9 (1.17), 539.6 (0.93)", "r²SCAN, half a hole": "532.9 (1.20), 539.8 (1.10)", "LAK, whole hole": "532.8 (1.12), 539.7 (0.89)"}, "edge_eV": {"r²SCAN, whole hole": 531.54, "r²SCAN, half a hole": 531.37, "LAK, whole hole": 531.46}, "mean_energy_eV": {"r²SCAN, whole hole": 538.24, "r²SCAN, half a hole": 538.42, "LAK, whole hole": 538.23}}, "absorption_with_the_defect": {"cross-section_in_Mb_at_every_0.5_eV_from_528_eV": {"r²SCAN, whole hole": "0.00 0.00 0.00 0.00 0.00 0.04 0.19 0.61 1.03 1.06 0.83 0.54 0.41 0.44 0.49 0.57 0.62 0.55 0.52 0.59 0.64 0.72 0.87 0.90 0.81 0.65 0.51 0.47 0.43 0.39 0.36 0.34 0.33 0.33 0.33 0.30 0.29 0.29 0.28 0.28 0.30", "r²SCAN, half a hole": "0.00 0.00 0.00 0.01 0.04 0.13 0.40 0.83 1.08 1.11 0.91 0.62 0.52 0.55 0.62 0.70 0.64 0.56 0.58 0.61 0.69 0.87 1.02 1.08 1.01 0.82 0.71 0.63 0.54 0.48 0.44 0.40 0.40 0.40 0.37 0.35 0.34 0.33 0.32 0.34 0.36", "LAK, whole hole": "0.00 0.00 0.00 0.00 0.01 0.05 0.23 0.66 1.02 1.02 0.76 0.49 0.41 0.43 0.48 0.57 0.60 0.51 0.50 0.57 0.60 0.70 0.84 0.86 0.78 0.64 0.51 0.46 0.42 0.38 0.36 0.34 0.33 0.33 0.32 0.29 0.28 0.28 0.28 0.28 0.30"}, "peaks_in_eV_(and_Mb)": {"r²SCAN, whole hole": "532.3 (1.09), 535.9 (0.62), 539.3 (0.91)", "r²SCAN, half a hole": "532.3 (1.13), 535.5 (0.70), 539.5 (1.08)", "LAK, whole hole": "532.2 (1.06), 535.8 (0.60), 539.3 (0.86)"}, "edge_eV": {"r²SCAN, whole hole": 531.09, "r²SCAN, half a hole": 530.78, "LAK, whole hole": 531.03}, "mean_energy_eV": {"r²SCAN, whole hole": 538.18, "r²SCAN, half a hole": 538.17, "LAK, whole hole": 538.17}}, "change_from_the_perfect_film_eV": {"edge": {"r²SCAN, whole hole": -0.44, "r²SCAN, half a hole": -0.59, "LAK, whole hole": -0.43}, "mean energy": {"r²SCAN, whole hole": -0.06, "r²SCAN, half a hole": -0.25, "LAK, whole hole": -0.06}}, "run_times": ["r²SCAN ground state, with core levels and field gradients, in VASP, 2 runs (179 to 180 atoms): 750 to 800 s each on 16 vCPUs (AMD EPYC).", "r²SCAN single point with a core hole, and its absorption at that density, in VASP, 2 runs (179 to 180 atoms): 2,799 to 2,896 s each on 16 vCPUs (AMD EPYC).", "r²SCAN single point with half a core hole, and its absorption at that density, in VASP, 2 runs (179 to 180 atoms): 3,108 to 3,624 s each on 16 vCPUs (AMD EPYC).", "LAK single point with a core hole, and its absorption at that density, in VASP, 2 runs (179 to 180 atoms): 2,606 to 2,892 s each on 16 vCPUs (AMD EPYC).", "LAK ground state, with core levels and field gradients, in VASP, 2 runs (179 to 180 atoms): 826 to 837 s each on 16 vCPUs (Intel Xeon)."]}